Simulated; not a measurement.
{"step": "CH3CH(CH)N* → CH3C(CH)N* + H*", "face": "CoSi₂(110)", "about": "Part of a network of reactions for the thermal atomic layer deposition of CoSi2 on itself. The slab was cut from the crystal at rev-vdW-DF2's lattice (a = 5.349 Å), and is 7.6 Å thick, with its lowest 60% of atoms held and Co and Si outermost. In rev-vdW-DF2 its surface energy is 16% above that of the lowest face that was tried, (111), at chemical potentials midway between those of the film's equilibria with its two neighbouring solids. In rev-vdW-DF2's tests of this slab with Cl, CO and an adatom, a finer k-mesh than the energies' moved an energy of adsorption by up to 0.03 eV (1.8%), a wider cell (where the site was the same) by 0.02 eV (1.3%), and more held layers by 0.03 eV (1.8%), where the percentages are of those energies' mean size.", "method": "Plane-wave PAW DFT in our DFT code. rev-vdW-DF2 made the structures and vibrations, from starts that learned potentials proposed, and r²SCAN+rVV10, optB88-vdW and RPBE are single points on those structures. optB88-vdW is close kin to rev-vdW-DF2, so their agreement shows little, and RPBE has no dispersion, so it binds large fragments too weakly. A star marks what is adsorbed. Each fragment is alone in its cell on a clean face, where a film that grows is crowded and rough. Energies are electronic, with no zero-point energy unless they say so. The slab is Co30Si60, with its lowest 54 atoms held, in a cell of 1.21 nm² by 25 Å, with a dipole correction. Its k-mesh is 2×2 shifted for structures and 3×3 shifted for energies, which are extrapolated from a Gaussian smearing of 0.2 eV. Each energy had a search for lower electronic states. rev-vdW-DF2's also tested for a magnet, and the other methods have spin only where it found one. Wavenumbers are with the slab held still, so by the reduced mass the stretch of a bond to one of its atoms is too low, by up to about half where that atom is much the lighter. Reactants and products are each at their lowest found, and apart, from runs that aren't among those timed here. Atoms count as bonded within 1.22 times the sum of their covalent radii plus 0.1 Å, and hollows of different stacking aren't told apart.", "search": "The learned potential PET-MAD began 18 scans and 40 guesses with the bonds half made, and refined the lowest, which it also tried at 24 other places. Another learned potential climbed from 32 copies of the lowest tops. DFT tried 2 of the lowest paths, and a lower one may exist. Moves between sites and conformers are taken to be faster than the step. One calculator jumped between all these structures, which is the likely cause of any warning on its trajectory's energy.", "known_errors": ["Against 15 barriers of small molecules on Ru, Rh, Ir and NiAl, derived from measurements (three are those of functionals that match molecular beams, one of them RPBE), the mean absolute error was 0.41 eV (46% of the mean size) in rev-vdW-DF2, 0.50 (55%) in r²SCAN+rVV10, 0.35 (39%) in optB88-vdW and 0.16 (18%) in RPBE. On average rev-vdW-DF2 put the 7 from the gas 0.56 eV (77%) too low, the 5 splittings on the surface 0.29 eV (31%) too low and the 3 recombinations 0.28 eV (22%) too high. In rev-vdW-DF2, 29 differences between them of over 0.2 eV (0.87 on average) were 58% off, and 86% had the right sign. So rev-vdW-DF2 missed our pass mark (0.2 eV and 25%, with differences under 50% off and 85% right in sign). RPBE met it. Trends between faces are barely tested. No measured case had a halogen, a precursor or a large ligand, or was on Mo or a silicide.", "A random 162 steps were searched again on PET-MAD alone, about three times as hard and from another seed. In rev-vdW-DF2 its top was over 0.1 eV lower (about 14% of a typical barrier) in 24, and that much higher in 11. Only 10 of the lower ones were converged saddles that lead to the products, and those were at most 0.5 eV lower.", "As a test of the program alone, VASP made r²SCAN+rVV10 single points on the same structures for 1099 steps of smaller fragments without spin. Its barriers differed from our DFT code's by a mean 0.004 eV (0.6% of their mean size), and by at most 0.03."], "outcome": "The top is a saddle that was converged on DFT's forces, with a negative curvature along its mode. DFT relaxations from its two sides gave the structures before and after it. Those could stop at 0.05 eV/Å, so either may be a shelf and no true minimum.", "top_above_the_reactants_eV": {"rev-vdW-DF2": 0.7, "r²SCAN+rVV10": 0.65, "optB88-vdW": 0.8, "RPBE": 0.7, "range": "0.15 eV, 21% of their mean size (0.15 eV without RPBE)"}, "reaction_energy_eV": {"rev-vdW-DF2": -0.01, "r²SCAN+rVV10": -0.18, "optB88-vdW": 0.06, "RPBE": -0.01, "range": "0.24 eV, of values near zero (0.24 eV without RPBE)", "signs": "differ"}, "rates": {"about": "By transition-state theory, at kT/h over the highest in free energy of the top and the two sides, with no tunnelling, diffusion or count of equivalent paths. Where two fragments meet, a constant is per site, and is to be multiplied by both coverages. The adsorbate's atoms vibrate harmonically on a rigid slab, with imaginary modes and those under 50 cm⁻¹ raised to that, which understates the entropy of what is loosely bound.", "°C": [200, 300, 400], "forward": {"rev-vdW-DF2_zero_point_change_to_the_top_eV": -0.19, "rev-vdW-DF2_prefactor_over_the_top_at_300_°C_per_s": "1.2e+13", "log10_rate_constant_per_s": {"rev-vdW-DF2": [7.6, 8.6, 9.3], "r²SCAN+rVV10": [8.0, 9.0, 9.7], "optB88-vdW": [6.5, 7.7, 8.6], "RPBE": [7.5, 8.5, 9.3], "range": [1.5, 1.3, 1.1], "range_without_RPBE": [1.5, 1.3, 1.1]}}, "backward": {"rev-vdW-DF2_zero_point_change_to_the_top_eV": -0.06, "rev-vdW-DF2_prefactor_over_the_top_at_300_°C_per_s": "4.3e+12", "log10_rate_constant_per_s": {"rev-vdW-DF2": [5.7, 6.9, 7.8], "r²SCAN+rVV10": [4.4, 5.9, 6.9], "optB88-vdW": [5.4, 6.7, 7.6], "RPBE": [5.6, 6.9, 7.8], "range": [1.3, 1.0, 0.9], "range_without_RPBE": [1.3, 1.0, 0.9]}}}, "in_rev-vdW-DF2": {"apart": {"CH3CH(CH)N*": "C to 2 Si; N to 2 Si", "CH3C(CH)N*": "C to 1 Co and 1 Si; N to 2 Si", "H*": "H to 1 Co and 1 Si"}, "along_the_path": {"before": {"eV_against_the_top_on_the_structures_mesh": -0.59, "parting_C3–H4_Å": 1.11, "bonded": "C to 1 Co and 1 Si; N to 2 Si"}, "top": {"eV_against_the_top_on_the_structures_mesh": 0.0, "parting_C3–H4_Å": 1.48, "bonded": "C to 1 Co and 1 Si; N to 2 Si"}, "after": {"eV_against_the_top_on_the_structures_mesh": -0.65, "parting_C3–H4_Å": 2.47, "bonded": "C to 1 Co and 1 Si; H to 1 Co and 1 Si; N to 2 Si"}}, "at_the_top": {"bonds_to_the_slab_Å": {"C1–Si(s)": [1.91], "C1–Co(s)": [2.05], "N9–Si(s)": [1.79, 1.81]}, "own_bonds_Å": {"C1–H2": 1.1, "C1–C3": 1.49, "C3–C5": 1.52, "C5–H6": 1.1, "C5–H7": 1.1, "C5–H8": 1.1, "C3–N9": 1.41}, "bader_charge_e": -2.23, "bader_charges_e": {"C1": -0.83, "H2": 0.04, "C3": 0.36, "H4": -0.15, "C5": 0.04, "H6": 0.02, "H7": 0.01, "H8": 0.02, "N9": -1.74}, "work_function_eV": {"clean": 5.09, "with_it": 4.69}, "d_band_centre_of_the_bonded_atoms_when_clean_eV": -1.17, "largest_move_of_a_slab_atom_Å": 0.16, "wavenumbers_cm-1": "1101i 134 178 234 258 313 352 446 572 624 704 721 876 924 972 998 1058 1112 1184 1228 1346 1424 1427 2930 2949 3001 3031", "structure_Å": "C1 0.00 0.00 1.39; H2 0.25 0.55 2.32; C3 -0.86 -1.18 1.66; H4 -2.16 -0.94 0.98; C5 -1.43 -1.32 3.06; H6 -0.59 -1.51 3.76; H7 -1.94 -0.40 3.37; H8 -2.13 -2.17 3.12; N9 -0.49 -2.38 1.03; Co(s) 1.56 -0.12 0.07; Si(s) -0.36 1.30 0.04; Si(s) -1.69 -3.21 -0.04; Si(s) 0.94 -2.30 -0.04"}}, "run_times": ["a search for a fragment's poses with the learned potential PET-MAD (99 atoms): 901 s on 16 vCPUs (Intel Xeon).", "a search for a step's saddles with the learned potential PET-MAD (99 atoms): 1,098 s on 16 vCPUs (Intel Xeon).", "rev-vdW-DF2 search for a saddle and its ends in our DFT code, with the learned potential PET-MAD choosing the steps (99 atoms): 3,167 s on 16 vCPUs (Intel Xeon).", "rev-vdW-DF2 relaxation of a slab in our DFT code (90 atoms): 25 s on 16 vCPUs (AMD EPYC).", "rev-vdW-DF2 single point on a slab in our DFT code, with a search for lower electronic states, 3 runs (90 to 99 atoms): 59 to 529 s each on 16 vCPUs (AMD EPYC, Intel Xeon).", "r²SCAN+rVV10 single point on a slab in our DFT code, with a search for lower electronic states, 2 runs (90 to 99 atoms): 132 to 311 s each on 16 vCPUs (AMD EPYC, Intel Xeon).", "optB88-vdW single point on a slab in our DFT code, with a search for lower electronic states, 2 runs (90 to 99 atoms): 102 to 154 s each on 16 vCPUs (Intel Xeon).", "RPBE single point on a slab in our DFT code, with a search for lower electronic states, 2 runs (90 to 99 atoms): 38 to 43 s each on 16 vCPUs (AMD EPYC).", "searches for saddles and their ends with a learned potential, and not DFT (99 atoms): 19 s on one shared H100.", "rev-vdW-DF2 force constants of an adsorbate by finite differences in our DFT code, 2 runs (99 atoms): 355 to 1,184 s each on 16 vCPUs (AMD EPYC, Intel Xeon)."]}